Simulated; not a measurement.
{"formula": "La3ScGe2", "space_group": "Immm", "property": "relaxed structure and formation energy", "method": {"name": "r²SCAN", "program": "dft", "known_error": "On alloys and other crystals with few anions or none in our tests, it missed measured formation enthalpies by 0.05 eV per atom and volumes by 1.5% on average. Its competing phases and elements may have used any of our builds. Put on one zero, their energies agreed within 0.13 meV per atom in nine of ten, but about one magnetic run in fifty ended in another state."}, "notes": ["A learned potential took the relaxation's first steps, and DFT finished it. No distortion of lower symmetry was looked for, except any that an order of spins or orbitals brings, so the crystal may be unstable against one.", "The hull is built from a list of measured and predicted phases of these elements, in the same method. Most of those were relaxed by a learned potential and then loosely by DFT, which in a few left the potential's cell as it was.", "In our tests the cohesive energies of 22 transition metals missed by 0.4 eV per atom on average, and a compound carries its elements' errors in proportion.", "The states at the Fermi level are averaged over about 0.1 eV.", "A label such as La1 counts that element's sites, in the structure's order.", "The formation energy is relative to double hcp La, hcp Sc (ferromagnetic in r²SCAN, unlike the real metal; the moments lower that metal by about 40 meV per Sc atom) and diamond Ge.", "Our list of phases has no other structure of this formula, so none was compared."], "caution": "Some of these results are doubtful; see the notes after them.", "values": {"formation_energy_eV_per_atom": -0.721, "energy_above_hull_meV_per_atom": 79, "cohesive_energy_eV_per_atom": 4.65, "band_gap_eV": 0.0, "states_at_fermi_level_per_eV_per_atom": 0.73, "unenhanced_sommerfeld_coefficient_mJ_per_K2_per_mol_of_atoms": 1.72, "density_g_per_cm3": 5.91, "volume_Å3_per_atom": 28.43, "magnetic_order": "ferromagnetic", "kind_of_order_is_decided_in_this_method": true, "net_moment_μB_per_formula_unit": 2.16, "dimensions_of_bonding": 3, "is_polar": false, "nearest_neighbours_Å": {"Sc–Ge": 3.04, "La–Ge": 3.15}, "neighbours": {"La1": "4 Ge at 3.15 Å, 4 Sc at 3.21 Å and 4 La at 3.71 Å", "La2": "5 Ge (1 at 3.19 and 4 at 3.33 Å), 6 La (2 at 3.71 and 4 at 3.96 Å) and 2 Sc at 3.79 Å", "Sc": "4 Ge at 3.04 Å and 8 La (4 at 3.21 and 4 at 3.79 Å)", "Ge": "2 Sc at 3.04 Å and 7 La (2 at 3.15, 1 at 3.19 and 4 at 3.33 Å)"}, "lowest_mixture_of_other_formulas": [{"formula": "LaScGe", "space_group": "I4/mmm", "share_of_atoms": 0.5, "formation_energy_eV_per_atom": -0.832, "structure_is_from": "the Materials Project"}, {"formula": "La7Ge3", "space_group": "P6_3mc", "share_of_atoms": 0.37, "formation_energy_eV_per_atom": -0.696, "structure_is_from": "Alexandria"}, {"formula": "La4Ge3", "space_group": "I-43d", "share_of_atoms": 0.13, "formation_energy_eV_per_atom": -0.974, "structure_is_by_analogy": true}], "energy_above_that_mixture_meV_per_atom": 79}, "structure": {"cell": {"a": 4.397, "b": 4.689, "c": 16.544}, "sites": [["La", "2a", 0, 0, 0], ["La", "4j", 0.5, 0, 0.1803], ["Sc", "2c", 0.5, 0.5, 0], ["Ge", "4j", 0.5, 0, 0.3731]], "relaxed_in": "r²SCAN", "before_relaxation": {"source": "a calculated one from the Alexandria database", "space_group": "Immm", "cell": {"a": 4.359, "b": 4.683, "c": 16.563}, "sites": [["La", "2a", 0, 0, 0], ["La", "4j", 0.5, 0, 0.1805], ["Sc", "2c", 0.5, 0.5, 0], ["Ge", "4j", 0.5, 0, 0.3724]]}}, "notes_on_the_results": {"notes": ["DFT often gives a metal weak moments that the real one lacks, so this one's may not be real."]}, "run_times": {"relaxation_and_ground_state": ["The learned potential PET-MAD, first guess at the structure, which DFT may not use (6 atoms): 18 s on 4 vCPUs (Intel Xeon).", "r²SCAN single point, 8 runs (6 atoms): from 9 s (64 k-points, spin-polarised) to 61 s (512 k-points, spin-polarised) on 4 vCPUs, summing to 3.4 min.", "r²SCAN single point, 10 runs (12 atoms, spin-polarised): from 13 s to 47 s (both of those: 144 k-points, light settings) on 16 vCPUs, summing to 4.4 min.", "r²SCAN relaxation (6 atoms, 243 k-points, spin-polarised, 5 steps): 16 s on 16 vCPUs (AMD EPYC).", "r²SCAN single point with band energies (6 atoms, 512 k-points, bands at 215 k-points, spin-polarised): 24 s on 16 vCPUs (AMD EPYC).", "Together these used 96 vCPU-minutes."]}}